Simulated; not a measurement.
{"formula": "Zr6Rh5Cu", "space_group": "Immm", "property": "plasma frequency and Fermi velocity", "method": {"name": "r²SCAN", "program": "The DFT code and BoltzTraP2 26.3.1", "known_error": "In our tests on 28 metals, its plasma frequencies missed the measured ones by 13% in the median and were mostly too high, most of all in the magnets Fe and FeSn, at 1.7 and 2.6 times the measured."}, "notes": ["BoltzTraP2 interpolated the bands from 3112 irreducible k-points. The sums over the Fermi surface are at 300 K, without spin–orbit coupling. The plasma frequency is Drude's, unscreened. All electrons are taken to have one mean free path λ, which isn't calculated. Correlations that make electrons heavier are left out."], "values": {"plasma_frequency_eV": 4.53, "rms_fermi_velocity_1e5_m_per_s": 3.7, "resistivity_times_mean_free_path_1e-16_ohm_m2": 9.82, "lowest_plasma_frequency_eV": 4.2, "highest_plasma_frequency_eV": 4.96, "resistivity_times_mean_free_path_along_best_axis_1e-16_ohm_m2": 8.13, "resistivity_times_mean_free_path_along_worst_axis_1e-16_ohm_m2": 11.4}, "structure": {"cell": {"a": 4.606, "b": 6.61, "c": 13.894}, "sites": [["Zr", "4g", 0, 0.2493, 0], ["Zr", "8l", 0, 0.2505, 0.334], ["Rh", "2b", 0, 0.5, 0.5], ["Rh", "4i", 0, 0, 0.1714], ["Rh", "4j", 0.5, 0, 0.3371], ["Cu", "2c", 0.5, 0.5, 0]], "relaxed_in": "r²SCAN", "starting_structure": "a calculated one from the Alexandria database"}, "ground_state": {"method": "r²SCAN", "program": "dft", "energy_above_hull_meV_per_atom": 74, "magnetic_order": "none"}, "notes_on_the_results": {"notes": ["The plasma frequency is 4.96 eV along b, 4.39 along a and 4.20 along c, with a root mean square of 4.53. On their own k-mesh, these sums have 1.01 states per eV and atom at the Fermi level.", "The resistivity times λ is 8.13 × 10⁻¹⁶ Ω m² along b, 10.6 along a and 11.4 along c, with a harmonic mean of 9.82."]}, "run_times": {"this_property": ["r²SCAN single point with band energies, 13 runs (12 atoms, 192 k-points): from 10 s (bands at 66 k-points) to 38 s (bands at 778 k-points) on 16 vCPUs (AMD EPYC), summing to 5.8 min.", "BoltzTraP2, band interpolation and Boltzmann transport, 5 runs (12 atoms, 9 bands): from 3 s (66 irreducible k-points) to 59 s (3,112 irreducible k-points) on 4 vCPUs (Intel Xeon), summing to 78 s.", "Together these used 97 vCPU-minutes."]}}